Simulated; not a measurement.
{"formula": "TaRh2Zn", "space_group": "I4/mmm", "property": "electric field gradients and quadrupole couplings", "method": {"name": "r²SCAN", "program": "dft", "known_error": "In our tests on 74 crystals, 83 quadrupole couplings of various elements lay typically 10% from the measured ones, and within 25% four times in five, though small ones can be far off."}, "notes": ["The gradients are for atoms at rest. Vzz is the tensor's principal value of largest size. A coupling is the size of eQVzz/h, for the isotope's tabulated quadrupole moment Q (Stone, IAEA, INDC(NDS)-0833, 2021).", "Spin–orbit coupling is left out, which can move the gradients at and beside Ta. In our tests it moved some heavy elements' by next to nothing, and Bi's in Bi₂Se₃ by over half."], "caution": "Some of these results are doubtful; see the notes after them.", "values": {"sites": {"Ta": {"Vzz_1e21_V_per_m2": -0.28, "asymmetry": 0.0, "isotope": "181Ta", "quadrupole_coupling_size_MHz": 21.1, "highest_NQR_line_MHz": 4.52}, "Rh": {"Vzz_1e21_V_per_m2": -0.4, "asymmetry": 0.0}, "Zn": {"Vzz_1e21_V_per_m2": 0.23, "asymmetry": 0.0, "Vzz_axis": "along c (towards a neighbouring Ta)", "isotope": "67Zn", "quadrupole_coupling_size_MHz": 0.671, "highest_NQR_line_MHz": 0.201}}}, "structure": {"cell": {"a": 4.431, "c": 5.942}, "sites": [["Ta", "2a", 0, 0, 0], ["Rh", "4d", 0, 0.5, 0.25], ["Zn", "2b", 0, 0, 0.5]], "relaxed_in": "r²SCAN", "starting_structure": "a calculated one from the Alexandria database"}, "ground_state": {"method": "r²SCAN", "program": "dft", "energy_above_hull_meV_per_atom": 48, "magnetic_order": "none"}, "notes_on_the_results": {"notes": ["At Ta and Rh, a coarser mesh of k-points may change the gradient by up to a quarter, or by 0.04 × 10²¹ V/m² where it is small.", "The remaining notes are on the crystal's structure and ground state.", "The crystal's relaxation began in space group Pmmn with 8 atoms in the primitive cell, and ended within 0.03 Å of the higher symmetry of space group I4/mmm.", "The crystal lies 48 meV per atom above another structure of this formula, one from OQMD in space group I4/mmm too, with much the same sites."]}, "run_times": {"this_property": ["r²SCAN single point with electric field gradients (4 atoms, 26×26×26 k-mesh): 23 s on 16 vCPUs (Intel Xeon).", "r²SCAN single point with electric field gradients (4 atoms, 19×19×19 k-mesh): 30 s on 4 vCPUs (Intel Xeon).", "Together these used 8.1 vCPU-minutes."]}}